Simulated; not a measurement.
{"formula": "LiH2PO2", "space_group": "C2/m", "property": "Bader charges", "method": {"name": "r²SCAN+rVV10, with Bader's analysis of the density", "program": "our DFT code", "known_error": "In our tests on over 100 crystals, our DFT code's and VASP's mean charges of an element differed by 0.01 e in the median, and by about 0.3 e at most, in perchlorates, where our DFT code's match a calculation with all the electrons."}, "notes": ["A Bader charge is not an oxidation state: in a salt it's usually smaller, and in an alloy it also counts how the atoms share the space.", "Our own script averages the atoms' charges, and gives any maximum of the density on a bond between two like atoms of a non-metal or metalloid to those atoms.", "The remaining notes are on the crystal's structure and ground state.", "The gap in r²SCAN+rVV10 is typically 20 to 30% too narrow, by our tests."], "values": {"mean_charges_e": {"Li": 0.9, "H": -0.58, "P": 3.45, "O": -1.59}, "mean_basin_volumes_Å3": {"Li": 3.0, "H": 10.9, "P": 4.9, "O": 20.0}}, "structure": {"cell": {"a": 9.424, "b": 5.246, "c": 6.294, "beta": 110.16}, "sites": [["Li", "4g", 0, 0.2502, 0], ["H", "8j", 0.1462, 0.2115, 0.5696], ["P", "4i", 0.1872, 0, 0.7172], ["O", "4i", 0.0892, 0, 0.8628], ["O", "4i", 0.3567, 0, 0.8311]], "relaxed_in": "r²SCAN+rVV10", "starting_structure": "a measured one from the Crystallography Open Database"}, "ground_state": {"method": "r²SCAN+rVV10", "program": "our DFT code", "energy_above_hull_meV_per_atom": 55, "magnetic_order": "none"}, "notes_on_the_results": {"notes": ["The basins leave out 5% of the cell, where the density is under 0.001 electrons per bohr³.", "The remaining notes are on the crystal's structure and ground state.", "Its volume ends 5% smaller than in the measured structure from which it began. The calculation leaves out thermal and zero-point expansion."]}, "run_times": {"this_property": ["Our DFT code, r²SCAN+rVV10 single point with Bader charges (12 atoms, 280 k-points): 8 s on 16 vCPUs (AMD EPYC)."]}}